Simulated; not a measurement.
{"formula": "IrSbAs", "space_group": "P2_1/c", "property": "Mössbauer parameters", "of": {"nucleus": "193Ir"}, "method": {"name": "r²SCAN", "program": "dft", "known_error": "These runs use's own PAW data, which differ from the ground state's."}, "notes": ["Spin–orbit coupling is left out, which can move the gradients at and beside Ir and Sb. In our tests it moved some heavy elements' by next to nothing, and Bi's in Bi₂Se₃ by over half.", "The remaining notes are on the crystal's structure and ground state.", "The crystal lies 108 meV per atom above another structure of this formula, one from Alexandria in space group P2_1/c too but with its atoms arranged differently."], "caution": "The crystal's structure or ground state is in some doubt; see the notes after the results.", "structure": {"cell": {"a": 6.354, "b": 6.354, "c": 6.503, "beta": 113.93}, "sites": [["Ir", "4e", 0.2419, 0.0086, 0.2144], ["Sb", "4e", 0.1644, 0.6302, 0.3161], ["As", "4e", 0.3501, 0.1319, 0.6175]], "relaxed_in": "r²SCAN", "starting_structure": "a calculated one from the Materials Project"}, "values": {"sites": {"Ir": {"isomer_shift_mm_per_s": -0.38, "quadrupole_splitting_mm_per_s": 3.1, "Vzz_1e21_V_per_m2": 19.5, "asymmetry": 0.42, "Vzz_axis": "at 33° to its shortest bond (to As)"}}}, "ground_state": {"method": "r²SCAN", "program": "dft", "energy_above_hull_meV_per_atom": 108, "magnetic_order": "none"}, "notes_on_the_results": {"notes": ["The parameters are for atoms at rest. Velocities are for the γ ray of 73 keV. The splitting has the sign of eQVzz, for the ground level's tabulated quadrupole moment Q of +751 mb (Stone, IAEA, INDC(NDS)-0833, 2021).", "By Löwdin's projections in the DFT code, Ir's d orbitals hold 8.08 electrons, and dxy + dx²−y² − (dxz + dyz)/2 − dz² is +0.05, with z along the axis of Vzz. These counts move charge from anions to cations, so they compare only between sites with like neighbours, and to about 0.03 electron. A positive imbalance makes Vzz more positive, but uneven p orbitals, which aren't counted, often outweigh it.", "The isomer shift is against Ir metal, from the density at the nucleus by a straight line that is fitted to the measured shifts of 7 sites. So few sites make the known error itself unsure, and five of them are complex ions, which we calculated in salts of our own choice.", "The remaining notes are on the crystal's structure and ground state.", "In r²SCAN, a gap as narrow as this crystal's is often half the real one, or less."]}, "run_times": {"this_property": ["r²SCAN single point with electric field gradients (12 atoms, 180 k-points): 30 s on 4 vCPUs (Intel Xeon).", "r²SCAN single point (12 atoms, 180 k-points): 67 s on 4 vCPUs (Intel Xeon).", "Together these used 6.5 vCPU-minutes."]}}